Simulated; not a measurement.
{"formula": "C15H26O3S", "space_group": "P1", "property": "effective masses", "method": {"name": "r²SCAN+rVV10 without spin–orbit coupling or phonons, as the bare bands' conductivity masses, averaged over each edge's carriers at 300 K", "program": "The DFT code and BoltzTraP2 26.3.1"}, "notes": ["A carrier's mass is the harmonic mean over directions.", "The distance to the next band is the least at one k-point, among the states within 0.1 eV of the edge.", "A density-of-states mass gives the effective density of states at 300 K, and can lie under the conductivity mass where a band isn't parabolic.", "Values are capped at 50 mₑ. A heavier mass is only rough, and the interpolation's noise can make it far too light.", "Coordinates of k are in the reciprocal axes of the conventional cell.", "The remaining notes are on the crystal's structure and ground state.", "In a crystal of molecules, the gap in r²SCAN+rVV10 was typically 35 to 45% narrower than by G₀W₀ in our tests."], "caution": "The crystal's structure or ground state is in some doubt; see the notes after the results.", "values": {"electron_mass_mₑ": 4.0, "electron_masses_by_direction_mₑ": {"at 5° from b": 1.4, "at 6° from the normal to the bc plane": 21, "normal to the ab plane": "over 50"}, "electron_density_of_states_mass_mₑ": 5.8, "effective_density_of_conduction_states_at_300_K_per_cm3": 3.5e+20, "conduction_bottom_at": "zone-boundary point k = (0, 0.5, 0.5)", "distance_to_the_next_conduction_band_eV": 0.25, "hole_mass_mₑ": 11, "hole_masses_by_direction_mₑ": {"along [1−10]": 4.4, "at 9° from [110]": 28, "normal to the ab plane": "over 50"}, "hole_density_of_states_mass_mₑ": 9.3, "effective_density_of_valence_states_at_300_K_per_cm3": 7.1e+20, "valence_top_at": "zone-boundary point k = (0.5, 0.5, 0)", "distance_to_the_next_valence_band_eV": 0.45}, "structure": {"cell": {"a": 5.3, "b": 6.236, "c": 11.814, "alpha": 85.74, "beta": 91.07, "gamma": 66.35}, "sites": [["C", "1a", 0, 0, 0], ["C", "1a", -0.0325, 0.2079, 0.0698], ["C", "1a", -0.0108, 0.2473, 0.6821], ["C", "1a", 0.0968, 0.8268, 0.7481], ["C", "1a", 0.0963, 0.0593, 0.7826], ["C", "1a", 0.1578, 0.9378, 0.5445], ["C", "1a", 0.1572, 0.1696, 0.578], ["C", "1a", 0.265, 0.7485, 0.6439], ["C", "1a", 0.4561, 0.626, 0.2664], ["C", "1a", 0.5158, 0.2109, 0.3243], ["C", "1a", 0.4803, 0.4468, 0.3658], ["C", "1a", 0.7217, 0.301, 0.1446], ["C", "1a", 0.6988, 0.5324, 0.1904], ["C", "1a", 0.7537, 0.1207, 0.2451], ["C", "1a", 0.9145, 0.1401, 0.8825], ["H", "1a", -0.0509, 0.0829, 0.2923], ["H", "1a", -0.0535, 0.9639, 0.5185], ["H", "1a", -0.0054, 0.4109, 0.7075], ["H", "1a", 0.2131, 0.8707, 0.0047], ["H", "1a", 0.1559, 0.1916, 0.1154], ["H", "1a", 0.1794, 0.692, 0.8195], ["H", "1a", 0.0745, 0.3064, 0.5073], ["H", "1a", 0.2605, 0.5835, 0.6204], ["H", "1a", 0.2649, 0.6669, 0.2156], ["H", "1a", 0.2824, 0.8813, 0.471], ["H", "1a", 0.3247, 0.2297, 0.2791], ["H", "1a", 0.3696, 0.148, 0.5972], ["H", "1a", 0.4552, 0.4481, 0.0173], ["H", "1a", 0.4732, 0.8803, 0.8522], ["H", "1a", 0.2987, 0.5128, 0.4166], ["H", "1a", 0.4811, 0.7121, 0.6653], ["H", "1a", 0.4435, 0.7909, 0.2973], ["H", "1a", 0.5507, 0.0803, 0.3966], ["H", "1a", 0.677, 0.6622, 0.1194], ["H", "1a", 0.6972, 0.1855, 0.859], ["H", "1a", 0.7675, 0.9565, 0.2131], ["H", "1a", 0.6582, 0.4223, 0.4224], ["H", "1a", 0.8651, 0.912, 0.0241], ["H", "1a", 0.7728, 0.2818, 0.6621], ["H", "1a", 0.8821, 0.8527, 0.73], ["H", "1a", 0.8919, 0.4997, 0.2385], ["O", "1a", 0.3693, 0.0358, 0.8126], ["O", "1a", 0.4741, 0.3341, 0.0815], ["O", "1a", 0.6357, 0.5989, 0.9252], ["S", "1a", 0.9264, 0.4056, 0.9372]], "relaxed_in": "r²SCAN+rVV10", "starting_structure": "a measured one from the Crystallography Open Database"}, "ground_state": {"method": "r²SCAN+rVV10", "program": "dft", "energy_above_hull_meV_per_atom": 114, "magnetic_order": "none"}, "notes_on_the_results": {"notes": ["Electrons, whose edge lies at the zone-boundary point k = (0, 0.5, 0.5): 1.41 mₑ at 5° from b, 21.4 at 6° from the normal to the bc plane and 430 normal to the ab plane, with a harmonic mean of 3.96. Their density-of-states mass, with all bands and valleys, is 5.77 mₑ. At the edge's own wavevector, the next band lies 0.39 eV higher. Among the states within 0.1 eV of the edge, that vertical distance falls to about 0.25 eV.", "Holes, whose edge lies at the zone-boundary point k = (0.5, 0.5, 0): 4.39 mₑ along [1−10], 27.9 at 9° from [110] and 980 normal to the ab plane, with a harmonic mean of 11.3. Their density-of-states mass, with all bands and valleys, is 9.33 mₑ. At the edge's own wavevector, the next band lies 0.64 eV lower. Among the states within 0.1 eV of the edge, that vertical distance falls to about 0.45 eV.", "The remaining notes are on the crystal's structure and ground state.", "The crystal's relaxation moved far from the starting structure.", "Its volume ends 8% smaller than in the measured structure from which it began. The calculation leaves out thermal and zero-point expansion."], "on_the_method": {"known_error": "We have no test on crystals of molecules or on bands as narrow as its electrons' and holes', whose masses depend strongly on the functional, and whose real carriers often hop as small polarons."}}, "run_times": {"this_property": ["r²SCAN+rVV10 single point with band energies, 5 runs (45 atoms, 32 k-points): from 29 s (bands at 85 k-points) to 43 s (bands at 320 k-points) on 16 vCPUs (AMD EPYC), summing to 3.0 min.", "BoltzTraP2, band interpolation and Boltzmann transport (45 atoms, 3 bands, 600 irreducible k-points): 8 s on 4 vCPUs (AMD EPYC).", "Together these used 49 vCPU-minutes."]}}